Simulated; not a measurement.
{"formula": "GaAlO3", "space_group": "Pna2_1", "property": "infrared spectrum", "method": {"name": "r²SCAN, from the harmonic vibrations at Γ and the Born charges", "program": "dft", "known_error": "In our tests of r²SCAN on 200 measured infrared and Raman lines of 41 crystals, half of the frequencies were within 1.6% and nine in ten within 7%, soft ones worst, but no intensity was compared with a measurement."}, "notes": ["By symmetry, the optical modes are 30A2, seen in Raman spectra alone; and 29A1 + 29B1 + 29B2, seen in both Raman and infrared spectra.", "Only a few kinds of bond are examined in naming a mode's motion, so it may also stretch others.", "The lines are at their harmonic, transverse frequencies. Stability away from Γ wasn't calculated. Intensities are areas, averaged over directions and for a mole of the formula as it's written. A relative one has the largest as 100, and is null where symmetry forbids the line. Brackets give the direction of the field that is absorbed. Only the main shares of the kinetic energy are given.", "The remaining notes are on the crystal's structure and ground state.", "The gap in r²SCAN is typically 20 to 30% too narrow, by our tests."], "structure": {"cell": {"a": 4.931, "b": 8.504, "c": 9.164}, "sites": [["Ga", "4a", 0.1726, 0.032, 0], ["Ga", "4a", 0.19, 0.3516, 0.2147], ["Al", "4a", 0.171, 0.3457, 0.7979], ["Al", "4a", 0.1863, 0.6634, 0.9933], ["O", "4a", 0.0064, 0.173, 0.8577], ["O", "4a", 0.009, 0.4894, 0.3686], ["O", "4a", 0.0236, 0.824, 0.8801], ["O", "4a", 0.1439, 0.3354, 0.604], ["O", "4a", 0.1572, 0.6706, 0.629], ["O", "4a", 0.1568, 0.0072, 0.5977]], "relaxed_in": "r²SCAN", "starting_structure": "a calculated one from the Materials Project"}, "values": {"infrared_active_lines": 87, "strongest_line_cm-1": 566, "its_intensity_km_per_mol": 357, "total_intensity_km_per_mol": 3702, "highest_polar_longitudinal_frequency_cm-1": 882, "lines": [{"frequency_cm-1": 96, "symmetry": "A1 (∥ c)", "relative_intensity": 0, "raman_active": true, "kinetic_energy": "Ga 68%, O 23%"}, {"frequency_cm-1": 113, "symmetry": "A2", "relative_intensity": null, "raman_active": true, "kinetic_energy": "Ga 51%, O 32%, Al 17%"}, {"frequency_cm-1": 129, "symmetry": "B1 (∥ a)", "relative_intensity": 12, "raman_active": true, "kinetic_energy": "Ga 61%, O 32%"}, {"frequency_cm-1": 129, "symmetry": "A2", "relative_intensity": null, "raman_active": true, "kinetic_energy": "Ga 74%, O 24%"}, {"frequency_cm-1": 130, "symmetry": "A1 (∥ c)", "relative_intensity": 9, "raman_active": true, "kinetic_energy": "Ga 61%, O 28%"}, {"frequency_cm-1": 133, "symmetry": "B2 (∥ b)", "relative_intensity": 2, "raman_active": true, "kinetic_energy": "Ga 72%, O 16%"}, {"frequency_cm-1": 144, "symmetry": "A2", "relative_intensity": null, "raman_active": true, "kinetic_energy": "Ga 77%"}, {"frequency_cm-1": 156, "symmetry": "B1 (∥ a)", "relative_intensity": 4, "raman_active": true, "kinetic_energy": "Ga 51%, O 26%, Al 23%"}, {"frequency_cm-1": 165, "symmetry": "A1 (∥ c)", "relative_intensity": 2, "raman_active": true, "kinetic_energy": "Ga 65%, O 18%, Al 17%"}, {"frequency_cm-1": 167, "symmetry": "B2 (∥ b)", "relative_intensity": 6, "raman_active": true, "kinetic_energy": "Ga 80%, O 16%"}, {"frequency_cm-1": 171, "symmetry": "A2", "relative_intensity": null, "raman_active": true, "kinetic_energy": "Ga 74%, O 21%"}, {"frequency_cm-1": 179, "symmetry": "B2 (∥ b)", "relative_intensity": 0, "raman_active": true, "kinetic_energy": "Ga 85%"}, {"frequency_cm-1": 184, "symmetry": "B1 (∥ a)", "relative_intensity": 3, "raman_active": true, "kinetic_energy": "Ga 70%, O 18%"}, {"frequency_cm-1": 186, "symmetry": "A1 (∥ c)", "relative_intensity": 7, "raman_active": true, "kinetic_energy": "Ga 58%, O 21%, Al 21%"}, {"frequency_cm-1": 192, "symmetry": "A1 (∥ c)", "relative_intensity": 10, "raman_active": true, "kinetic_energy": "Ga 41%, O 33%, Al 26%"}, {"frequency_cm-1": 203, "symmetry": "A2", "relative_intensity": null, "raman_active": true, "kinetic_energy": "Ga 54%, O 36%"}, {"frequency_cm-1": 211, "symmetry": "B2 (∥ b)", "relative_intensity": 26, "raman_active": true, "kinetic_energy": "Ga 52%, O 34%"}, {"frequency_cm-1": 213, "symmetry": "B1 (∥ a)", "relative_intensity": 0, "raman_active": true, "kinetic_energy": "Ga 66%, O 31%"}, {"frequency_cm-1": 226, "symmetry": "A1 (∥ c)", "relative_intensity": 9, "raman_active": true, "kinetic_energy": "Ga 38%, Al 37%, O 25%"}, {"frequency_cm-1": 228, "symmetry": "B1 (∥ a)", "relative_intensity": 5, "raman_active": true, "kinetic_energy": "Ga 68%, O 28%"}, {"frequency_cm-1": 230, "symmetry": "A2", "relative_intensity": null, "raman_active": true, "kinetic_energy": "Ga 56%, O 40%"}, {"frequency_cm-1": 237, "symmetry": "B2 (∥ b)", "relative_intensity": 12, "raman_active": true, "kinetic_energy": "Ga 67%, O 30%"}, {"frequency_cm-1": 238, "symmetry": "B1 (∥ a)", "relative_intensity": 0, "raman_active": true, "kinetic_energy": "Al 46%, O 27%, Ga 27%"}, {"frequency_cm-1": 253, "symmetry": "A1 (∥ c)", "relative_intensity": 8, "raman_active": true, "kinetic_energy": "O 75%, Ga 15%"}, {"frequency_cm-1": 256, "symmetry": "A2", "relative_intensity": null, "raman_active": true, "kinetic_energy": "O 70%, Ga 18%"}, {"frequency_cm-1": 258, "symmetry": "B2 (∥ b)", "relative_intensity": 1, "raman_active": true, "kinetic_energy": "Ga 43%, O 28%, Al 28%"}, {"frequency_cm-1": 268, "symmetry": "A2", "relative_intensity": null, "raman_active": true, "kinetic_energy": "O 49%, Al 28%, Ga 23%"}, {"frequency_cm-1": 271, "symmetry": "B2 (∥ b)", "relative_intensity": 2, "raman_active": true, "kinetic_energy": "O 68%, Al 24%"}, {"frequency_cm-1": 272, "symmetry": "A1 (∥ c)", "relative_intensity": 0, "raman_active": true, "kinetic_energy": "O 50%, Ga 34%, Al 16%"}, {"frequency_cm-1": 273, "symmetry": "B1 (∥ a)", "relative_intensity": 15, "raman_active": true, "kinetic_energy": "Ga 61%, O 37%"}, {"frequency_cm-1": 275, "symmetry": "B2 (∥ b)", "relative_intensity": 4, "raman_active": true, "kinetic_energy": "O 67%, Al 26%"}, {"frequency_cm-1": 284, "symmetry": "B1 (∥ a)", "relative_intensity": 0, "raman_active": true, "kinetic_energy": "O 61%, Ga 23%, Al 16%"}, {"frequency_cm-1": 289, "symmetry": "A1 (∥ c)", "relative_intensity": 38, "raman_active": true, "kinetic_energy": "O 66%, Ga 20%"}, {"frequency_cm-1": 289, "symmetry": "B1 (∥ a)", "relative_intensity": 9, "raman_active": true, "kinetic_energy": "O 46%, Al 39%"}, {"frequency_cm-1": 290, "symmetry": "A2", "relative_intensity": null, "raman_active": true, "kinetic_energy": "Ga 48%, Al 31%, O 21%"}, {"frequency_cm-1": 296, "symmetry": "A2", "relative_intensity": null, "raman_active": true, "kinetic_energy": "Al 44%, O 35%, Ga 20%"}, {"frequency_cm-1": 316, "symmetry": "B2 (∥ b)", "relative_intensity": 0, "raman_active": true, "kinetic_energy": "Ga 45%, O 39%, Al 17%"}, {"frequency_cm-1": 317, "symmetry": "A2", "relative_intensity": null, "raman_active": true, "kinetic_energy": "O 35%, Al 35%, Ga 29%"}, {"frequency_cm-1": 321, "symmetry": "A1 (∥ c)", "relative_intensity": 3, "raman_active": true, "kinetic_energy": "O 46%, Ga 44%"}, {"frequency_cm-1": 333, "symmetry": "A2", "relative_intensity": null, "raman_active": true, "kinetic_energy": "O 75%, Al 20%"}, {"frequency_cm-1": 336, "symmetry": "B2 (∥ b)", "relative_intensity": 2, "raman_active": true, "kinetic_energy": "O 59%, Al 33%"}, {"frequency_cm-1": 339, "symmetry": "B1 (∥ a)", "relative_intensity": 0, "raman_active": true, "kinetic_energy": "O 66%, Al 19%, Ga 15%"}, {"frequency_cm-1": 352, "symmetry": "B1 (∥ a)", "relative_intensity": 21, "raman_active": true, "kinetic_energy": "O 63%, Al 32%"}, {"frequency_cm-1": 355, "symmetry": "B1 (∥ a)", "relative_intensity": 19, "raman_active": true, "kinetic_energy": "O 66%, Al 21%"}, {"frequency_cm-1": 355, "symmetry": "A1 (∥ c)", "relative_intensity": 0, "raman_active": true, "kinetic_energy": "Al 48%, O 45%"}, {"frequency_cm-1": 356, "symmetry": "B2 (∥ b)", "relative_intensity": 40, "raman_active": true, "kinetic_energy": "O 50%, Ga 25%, Al 25%"}, {"frequency_cm-1": 362, "symmetry": "A1 (∥ c)", "relative_intensity": 6, "raman_active": true, "kinetic_energy": "O 65%, Ga 25%", "motion": "stretches Ga–O"}, {"frequency_cm-1": 365, "symmetry": "B1 (∥ a)", "relative_intensity": 7, "raman_active": true, "kinetic_energy": "O 61%, Al 24%"}, {"frequency_cm-1": 366, "symmetry": "B2 (∥ b)", "relative_intensity": 28, "raman_active": true, "kinetic_energy": "O 57%, Al 37%"}, {"frequency_cm-1": 371, "symmetry": "A2", "relative_intensity": null, "raman_active": true, "kinetic_energy": "O 61%, Al 28%"}, {"frequency_cm-1": 377, "symmetry": "A1 (∥ c)", "relative_intensity": 28, "raman_active": true, "kinetic_energy": "O 64%, Al 23%"}, {"frequency_cm-1": 395, "symmetry": "A2", "relative_intensity": null, "raman_active": true, "kinetic_energy": "O 52%, Al 35%"}, {"frequency_cm-1": 402, "symmetry": "B1 (∥ a)", "relative_intensity": 10, "raman_active": true, "kinetic_energy": "O 69%, Al 27%"}, {"frequency_cm-1": 404, "symmetry": "A1 (∥ c)", "relative_intensity": 4, "raman_active": true, "kinetic_energy": "O 68%, Al 23%"}, {"frequency_cm-1": 410, "symmetry": "B2 (∥ b)", "relative_intensity": 8, "raman_active": true, "kinetic_energy": "O 80%, Al 16%", "motion": "stretches Al–O and Ga–O"}, {"frequency_cm-1": 415, "symmetry": "B2 (∥ b)", "relative_intensity": 7, "raman_active": true, "kinetic_energy": "O 63%, Al 31%"}, {"frequency_cm-1": 424, "symmetry": "A2", "relative_intensity": null, "raman_active": true, "kinetic_energy": "O 70%, Al 25%"}, {"frequency_cm-1": 424, "symmetry": "B1 (∥ a)", "relative_intensity": 2, "raman_active": true, "kinetic_energy": "O 56%, Al 39%"}, {"frequency_cm-1": 429, "symmetry": "B1 (∥ a)", "relative_intensity": 0, "raman_active": true, "kinetic_energy": "O 70%, Al 22%"}, {"frequency_cm-1": 431, "symmetry": "B2 (∥ b)", "relative_intensity": 0, "raman_active": true, "kinetic_energy": "O 82%"}, {"frequency_cm-1": 433, "symmetry": "A1 (∥ c)", "relative_intensity": 0, "raman_active": true, "kinetic_energy": "O 76%, Al 20%", "motion": "stretches Al–O"}, {"frequency_cm-1": 441, "symmetry": "B1 (∥ a)", "relative_intensity": 10, "raman_active": true, "kinetic_energy": "O 54%, Al 43%"}, {"frequency_cm-1": 443, "symmetry": "A1 (∥ c)", "relative_intensity": 0, "raman_active": true, "kinetic_energy": "O 62%, Al 34%", "motion": "stretches Al–O"}, {"frequency_cm-1": 446, "symmetry": "A2", "relative_intensity": null, "raman_active": true, "kinetic_energy": "O 89%", "motion": "stretches Al–O"}, {"frequency_cm-1": 455, "symmetry": "A1 (∥ c)", "relative_intensity": 25, "raman_active": true, "kinetic_energy": "O 68%, Al 28%", "motion": "stretches Al–O"}, {"frequency_cm-1": 474, "symmetry": "A2", "relative_intensity": null, "raman_active": true, "kinetic_energy": "O 71%, Al 28%", "motion": "stretches Ga–O"}, {"frequency_cm-1": 478, "symmetry": "A1 (∥ c)", "relative_intensity": 0, "raman_active": true, "kinetic_energy": "O 55%, Al 33%"}, {"frequency_cm-1": 480, "symmetry": "B2 (∥ b)", "relative_intensity": 6, "raman_active": true, "kinetic_energy": "O 77%, Al 19%"}, {"frequency_cm-1": 485, "symmetry": "B1 (∥ a)", "relative_intensity": 16, "raman_active": true, "kinetic_energy": "O 60%, Al 37%", "motion": "stretches Al–O"}, {"frequency_cm-1": 487, "symmetry": "B2 (∥ b)", "relative_intensity": 15, "raman_active": true, "kinetic_energy": "Al 59%, O 34%"}, {"frequency_cm-1": 497, "symmetry": "B1 (∥ a)", "relative_intensity": 62, "raman_active": true, "kinetic_energy": "O 79%, Al 18%"}, {"frequency_cm-1": 499, "symmetry": "A2", "relative_intensity": null, "raman_active": true, "kinetic_energy": "O 54%, Al 38%", "motion": "stretches Al–O"}, {"frequency_cm-1": 504, "symmetry": "A1 (∥ c)", "relative_intensity": 9, "raman_active": true, "kinetic_energy": "O 85%", "motion": "stretches Ga–O"}, {"frequency_cm-1": 512, "symmetry": "B2 (∥ b)", "relative_intensity": 25, "raman_active": true, "kinetic_energy": "O 55%, Al 42%"}, {"frequency_cm-1": 515, "symmetry": "A2", "relative_intensity": null, "raman_active": true, "kinetic_energy": "O 85%", "motion": "stretches Ga–O"}, {"frequency_cm-1": 521, "symmetry": "A2", "relative_intensity": null, "raman_active": true, "kinetic_energy": "O 71%, Al 28%", "motion": "stretches Al–O and Ga–O"}, {"frequency_cm-1": 522, "symmetry": "A1 (∥ c)", "relative_intensity": 5, "raman_active": true, "kinetic_energy": "O 72%, Al 26%"}, {"frequency_cm-1": 525, "symmetry": "B2 (∥ b)", "relative_intensity": 10, "raman_active": true, "kinetic_energy": "O 78%, Al 19%"}, {"frequency_cm-1": 532, "symmetry": "B1 (∥ a)", "relative_intensity": 75, "raman_active": true, "kinetic_energy": "O 89%", "motion": "stretches Ga–O"}, {"frequency_cm-1": 539, "symmetry": "A2", "relative_intensity": null, "raman_active": true, "kinetic_energy": "O 55%, Al 36%", "motion": "stretches Ga–O"}, {"frequency_cm-1": 539, "symmetry": "B2 (∥ b)", "relative_intensity": 29, "raman_active": true, "kinetic_energy": "O 82%", "motion": "stretches Ga–O"}, {"frequency_cm-1": 566, "symmetry": "A1 (∥ c)", "relative_intensity": 100, "raman_active": true, "kinetic_energy": "O 71%, Al 24%", "motion": "stretches Al–O and Ga–O"}, {"frequency_cm-1": 571, "symmetry": "A1 (∥ c)", "relative_intensity": 15, "raman_active": true, "kinetic_energy": "O 84%", "motion": "stretches Ga–O"}, {"frequency_cm-1": 580, "symmetry": "B1 (∥ a)", "relative_intensity": 12, "raman_active": true, "kinetic_energy": "O 91%", "motion": "stretches Ga–O"}, {"frequency_cm-1": 599, "symmetry": "B1 (∥ a)", "relative_intensity": 0, "raman_active": true, "kinetic_energy": "O 80%, Al 18%", "motion": "stretches Ga–O and Al–O"}, {"frequency_cm-1": 602, "symmetry": "B2 (∥ b)", "relative_intensity": 31, "raman_active": true, "kinetic_energy": "O 77%, Al 22%", "motion": "stretches Al–O"}, {"frequency_cm-1": 605, "symmetry": "A2", "relative_intensity": null, "raman_active": true, "kinetic_energy": "O 86%", "motion": "stretches Al–O"}, {"frequency_cm-1": 629, "symmetry": "B2 (∥ b)", "relative_intensity": 24, "raman_active": true, "kinetic_energy": "O 75%, Al 22%", "motion": "stretches Ga–O"}, {"frequency_cm-1": 634, "symmetry": "A1 (∥ c)", "relative_intensity": 0, "raman_active": true, "kinetic_energy": "O 87%", "motion": "stretches Ga–O"}, {"frequency_cm-1": 634, "symmetry": "A2", "relative_intensity": null, "raman_active": true, "kinetic_energy": "O 76%, Al 20%", "motion": "stretches Ga–O"}, {"frequency_cm-1": 652, "symmetry": "B1 (∥ a)", "relative_intensity": 2, "raman_active": true, "kinetic_energy": "O 91%", "motion": "stretches Ga–O"}, {"frequency_cm-1": 659, "symmetry": "A2", "relative_intensity": null, "raman_active": true, "kinetic_energy": "O 86%", "motion": "stretches Ga–O"}, {"frequency_cm-1": 663, "symmetry": "B2 (∥ b)", "relative_intensity": 0, "raman_active": true, "kinetic_energy": "O 88%", "motion": "stretches Ga–O and Al–O"}, {"frequency_cm-1": 673, "symmetry": "B2 (∥ b)", "relative_intensity": 15, "raman_active": true, "kinetic_energy": "O 91%", "motion": "stretches Ga–O and Al–O"}, {"frequency_cm-1": 685, "symmetry": "A2", "relative_intensity": null, "raman_active": true, "kinetic_energy": "O 84%", "motion": "stretches Ga–O and Al–O"}, {"frequency_cm-1": 694, "symmetry": "A1 (∥ c)", "relative_intensity": 0, "raman_active": true, "kinetic_energy": "O 82%, Al 16%", "motion": "stretches Ga–O"}, {"frequency_cm-1": 704, "symmetry": "A2", "relative_intensity": null, "raman_active": true, "kinetic_energy": "O 77%, Al 23%", "motion": "stretches Al–O"}, {"frequency_cm-1": 704, "symmetry": "A1 (∥ c)", "relative_intensity": 9, "raman_active": true, "kinetic_energy": "O 78%, Al 21%", "motion": "stretches Al–O and Ga–O"}, {"frequency_cm-1": 705, "symmetry": "B2 (∥ b)", "relative_intensity": 6, "raman_active": true, "kinetic_energy": "O 85%", "motion": "stretches Al–O and Ga–O"}, {"frequency_cm-1": 706, "symmetry": "B1 (∥ a)", "relative_intensity": 4, "raman_active": true, "kinetic_energy": "O 92%", "motion": "stretches Ga–O"}, {"frequency_cm-1": 711, "symmetry": "A1 (∥ c)", "relative_intensity": 4, "raman_active": true, "kinetic_energy": "O 81%, Al 17%", "motion": "stretches Al–O and Ga–O"}, {"frequency_cm-1": 724, "symmetry": "B1 (∥ a)", "relative_intensity": 5, "raman_active": true, "kinetic_energy": "O 82%, Al 16%", "motion": "stretches Ga–O and Al–O"}, {"frequency_cm-1": 737, "symmetry": "B2 (∥ b)", "relative_intensity": 2, "raman_active": true, "kinetic_energy": "O 85%", "motion": "stretches Ga–O and Al–O"}, {"frequency_cm-1": 737, "symmetry": "A2", "relative_intensity": null, "raman_active": true, "kinetic_energy": "O 91%", "motion": "stretches Ga–O and Al–O"}, {"frequency_cm-1": 747, "symmetry": "B2 (∥ b)", "relative_intensity": 10, "raman_active": true, "kinetic_energy": "O 85%", "motion": "stretches Ga–O and Al–O"}, {"frequency_cm-1": 748, "symmetry": "B1 (∥ a)", "relative_intensity": 0, "raman_active": true, "kinetic_energy": "O 76%, Al 23%", "motion": "stretches Al–O"}, {"frequency_cm-1": 754, "symmetry": "A2", "relative_intensity": null, "raman_active": true, "kinetic_energy": "O 95%", "motion": "stretches Al–O"}, {"frequency_cm-1": 761, "symmetry": "A1 (∥ c)", "relative_intensity": 14, "raman_active": true, "kinetic_energy": "O 86%", "motion": "stretches Ga–O and Al–O"}, {"frequency_cm-1": 770, "symmetry": "A1 (∥ c)", "relative_intensity": 12, "raman_active": true, "kinetic_energy": "O 77%, Al 23%", "motion": "stretches Al–O"}, {"frequency_cm-1": 772, "symmetry": "B1 (∥ a)", "relative_intensity": 8, "raman_active": true, "kinetic_energy": "O 71%, Al 26%", "motion": "stretches Al–O"}, {"frequency_cm-1": 778, "symmetry": "A2", "relative_intensity": null, "raman_active": true, "kinetic_energy": "O 73%, Al 25%", "motion": "stretches Al–O and Ga–O"}, {"frequency_cm-1": 786, "symmetry": "B2 (∥ b)", "relative_intensity": 8, "raman_active": true, "kinetic_energy": "O 78%, Al 22%", "motion": "stretches Al–O"}, {"frequency_cm-1": 788, "symmetry": "B1 (∥ a)", "relative_intensity": 48, "raman_active": true, "kinetic_energy": "O 68%, Al 31%", "motion": "stretches Al–O"}, {"frequency_cm-1": 806, "symmetry": "B2 (∥ b)", "relative_intensity": 30, "raman_active": true, "kinetic_energy": "O 77%, Al 23%", "motion": "stretches Al–O"}, {"frequency_cm-1": 807, "symmetry": "A1 (∥ c)", "relative_intensity": 21, "raman_active": true, "kinetic_energy": "O 77%, Al 23%", "motion": "stretches Al–O"}, {"frequency_cm-1": 823, "symmetry": "A2", "relative_intensity": null, "raman_active": true, "kinetic_energy": "O 70%, Al 29%", "motion": "stretches Al–O"}, {"frequency_cm-1": 858, "symmetry": "B1 (∥ a)", "relative_intensity": 0, "raman_active": true, "kinetic_energy": "O 75%, Al 20%", "motion": "stretches Al–O"}]}, "ground_state": {"method": "r²SCAN", "program": "dft", "energy_above_hull_meV_per_atom": 27, "magnetic_order": "none"}, "notes_on_the_results": {"notes": ["The Born charges, as means over directions and each element's atoms, are 3.22 for Ga, 2.91 for Al and −2.04 for O. A line's dipole needn't follow from the mean Born charges, since their principal values run from −2.51 to −1.42 for O."]}, "run_times": {"this_property": ["r²SCAN DFPT Γ-point phonons, permittivity and Born charges with their ground state (40 atoms, 24 k-points, further k-points of its own for the field's response): 5.1 min on 4 vCPUs (AMD EPYC 9R45)."]}}